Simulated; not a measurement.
{"formula": "Bi2Mo3O12", "space_group": "P2_1/c", "property": "self-trapping of a carrier as a small polaron", "of": {"carrier": "hole"}, "method": {"name": "r²SCAN supercell at one k-point, searched from several distortions in PBEsol, with the carrier's self-interaction avoided by taking its energy from an orbital of the distorted, neutral cell and its forces from a run with a twentieth of it, and corrected for the cell's size", "program": "VASP 6.6.1, with our DFT code for the permittivities, and pydefect 0.10.1 for the correction", "known_error": "In 34 cases in oxides and halides, of which only three were free holes, it agreed with measurement on whether a carrier traps itself."}, "notes": ["The values leave out spin–orbit coupling.", "The remaining notes are on the crystal's structure and ground state.", "With spin–orbit coupling a gap in r²SCAN is usually too narrow, so it needn't be nearer the real one than the gap without."], "caution": "Some of these results are doubtful; see the notes after them.", "values": {"trapping_energy_eV": null}, "structure": {"cell": {"a": 7.709, "b": 11.463, "c": 11.951, "beta": 114.61}, "sites": [["Bi", "4e", 0.09, 0.1294, 0.4181], ["Bi", "4e", 0.2634, 0.6329, 0.7562], ["Mo", "4e", 0.0435, 0.6139, 0.4191], ["Mo", "4e", 0.2601, 0.1321, 0.8006], ["Mo", "4e", 0.4241, 0.6501, 0.1073], ["O", "4e", 0.0444, 0.2087, 0.8007], ["O", "4e", 0.0606, 0.0542, 0.2394], ["O", "4e", 0.1276, 0.2108, 0.0783], ["O", "4e", 0.1345, 0.5493, 0.5777], ["O", "4e", 0.1564, 0.0584, 0.6603], ["O", "4e", 0.2219, 0.6962, 0.1489], ["O", "4e", 0.2319, 0.7043, 0.4328], ["O", "4e", 0.2962, 0.5606, 0.9791], ["O", "4e", 0.3035, 0.0289, 0.9111], ["O", "4e", 0.3754, 0.2069, 0.4284], ["O", "4e", 0.4568, 0.0503, 0.2799], ["O", "4e", 0.4881, 0.185, 0.7973]], "relaxed_in": "r²SCAN", "starting_structure": "a calculated one from the Materials Project"}, "ground_state": {"method": "r²SCAN", "program": "our DFT code", "energy_above_hull_meV_per_atom": 0, "magnetic_order": "none"}, "notes_on_the_results": {"notes": ["The supercell has 136 atoms, and its images lie 12.0 Å apart. In that cell, at one mean-value k-point, away from Γ, VASP relaxed six starting distortions with PBEsol, and then with r²SCAN the two lowest that stayed localised. In r²SCAN, at that k-point, the undistorted cell's highest filled orbital is 77% on O and 21% on Bi, counting only what lies within spheres about the atoms. The hole's level is the energy of the highest filled orbital of the distorted, neutral cell.", "The numbers below aren't settled, and the hole may not be trapped at all, since it is spread over many atoms, and bound only by the correction for the cell's size.", "The hole traps itself, and gains 0.20 eV over a free one at the valence-band top. Its level lies 0.64 eV above that edge, and the distortion costs 0.44 eV of that.", "14% of its orbital is on one Bi, with 26% in all on three O nearby. The Bi's 7 bonds to O, of 2.18 to 2.67 Å, change by between −0.20 and +0.02 Å.", "These energies already include pydefect's correction for the cell's small size, mostly for the ions' polarisation beyond it. It lowers the hole's energy by 0.23 eV and deepens its level by 0.44 eV, but those parts depend on the supercell, and only the totals belong to the crystal. The correction uses a high-frequency permittivity of 4.8 to 5.5 by axis, and a static permittivity of 18 to 37 by axis.", "Other starting structures left the hole on and around one Bi (one with 6 O neighbours), 0.05 eV higher (too little to tell which is truly lower), or on a pair of O that were 2.76 Å apart, 0.15 eV higher in PBEsol. A lower state may have been missed, since the starting structures covered three of the twelve sites of O.", "Hopping barrier: not settled, since the carrier's equivalent sites lie too far apart for this cell.", "Another form of this crystal is 1 meV per atom lower, so this one may be unstable to a distortion that this supercell can't hold.", "The remaining notes are on the crystal's structure and ground state.", "The ground state's band edges weren't searched for again with spin–orbit coupling, so its gap with that may be too wide.", "Without spin–orbit coupling, a wide gap in r²SCAN of an oxide of Bi is typically within about 10% of the measured edge of absorption."]}, "run_times": {"this_property": ["Our DFT code, r²SCAN single point (68 atoms, 12 k-points): 19 s on 16 vCPUs (AMD EPYC).", "Our DFT code, r²SCAN DFPT Γ-point phonons, permittivity and Born charges with their ground state (68 atoms, 20 k-points, further k-points of its own for the field's response): 13 min on 16 vCPUs (AMD EPYC).", "pydefect, finite-size charge corrections, 8 runs: 4 to 17 s each on 4 vCPUs (AMD EPYC), summing to 71 s."]}}